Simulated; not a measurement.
{"formula": "CaSnGe", "space_group": "Cmcm", "property": "Mössbauer parameters", "of": {"nucleus": "119Sn"}, "method": {"name": "r²SCAN", "program": "dft", "known_error": "In our tests its isomer shifts missed 27 measured ones by 0.12 mm/s on average, and its splittings were typically a quarter off, and too large for tin(II)."}, "notes": ["The parameters are for atoms at rest. Velocities are for the γ ray of 23.87 keV. The splitting has the sign of eQVzz, for the excited level's tabulated quadrupole moment Q of −132 mb (Stone, IAEA, INDC(NDS)-0833, 2021).", "The isomer shift is against CaSnO₃ or SnO₂, from the density at the nucleus by a straight line that is fitted to the measured shifts of 27 sites. How well it ranks similar crystals hasn't been tested.", "Spin–orbit coupling is left out, which can move the gradients at and beside Sn. In our tests it moved some heavy elements' by next to nothing, and Bi's in Bi₂Se₃ by over half."], "values": {"sites": {"Sn": {"isomer_shift_mm_per_s": 2.54, "quadrupole_splitting_mm_per_s": 0.19, "Vzz_1e21_V_per_m2": -2.22, "asymmetry": 0.56, "Vzz_axis": "along b (along its bonds to Ca and Ge)"}}}, "structure": {"cell": {"a": 4.294, "b": 17.652, "c": 4.037}, "sites": [["Ca", "4c", 0, 0.0935, 0.25], ["Sn", "4c", 0, 0.2834, 0.25], ["Ge", "4c", 0, 0.455, 0.25]], "relaxed_in": "r²SCAN", "starting_structure": "a calculated one from the Alexandria database"}, "ground_state": {"method": "r²SCAN", "program": "dft", "energy_above_hull_meV_per_atom": 104, "magnetic_order": "none"}, "notes_on_the_results": {"notes": ["At Sn, a coarser mesh of k-points changes the quadrupole splitting by 0.02 mm/s.", "By Löwdin's projections, Sn's valence shell holds 1.57 s and 2.57 p electrons, of which the p orbital along the axis of Vzz holds 0.90 electrons, and the two across it 0.84 each on average. These counts move charge from anions to cations, so they compare only between sites with like neighbours, and to about 0.03 electron. In our tests an imbalance of under 0.2 electron followed the gradient poorly. In a few test crystals an s electron was worth about +3.6 mm/s of shift, and a p electron −0.4."]}, "run_times": {"this_property": ["r²SCAN single point with electric field gradients (6 atoms, 2,500 k-points): 12 s on 16 vCPUs (AMD EPYC).", "r²SCAN single point with electric field gradients (6 atoms, 1,200 k-points): 50 s on 4 vCPUs (Intel Xeon).", "r²SCAN single point (6 atoms, 540 k-points): 43 s on 4 vCPUs (Intel Xeon).", "Together these used 9.4 vCPU-minutes."]}}